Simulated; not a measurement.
{"formula": "Y3Sc3CuTe2", "space_group": "P-62m", "property": "Bader charges", "method": {"name": "r²SCAN, with Bader's analysis of the density", "program": "our DFT code", "known_error": "In our tests on over 100 crystals, our DFT code's and VASP's mean charges of an element differed by 0.01 e in the median, and by about 0.3 e at most, in perchlorates, where our DFT code's match a calculation with all the electrons."}, "notes": ["A Bader charge is not an oxidation state: in a salt it's usually smaller, and in an alloy it also counts how the atoms share the space.", "Our own script averages the atoms' charges, and gives any maximum of the density on a bond between two like atoms of a non-metal or metalloid to those atoms.", "Electrons between the atoms, as in an electride, count as an atom's unless the density has a maximum there.", "The values leave out spin–orbit coupling."], "structure": {"cell": {"a": 7.981, "c": 4.008}, "sites": [["Y", "3f", 0.3927, 0, 0], ["Sc", "3g", 0.7669, 0, 0.5], ["Cu", "1a", 0, 0, 0], ["Te", "2d", "1/3", "2/3", 0.5]], "relaxed_in": "r²SCAN", "starting_structure": "a calculated one from the Open Quantum Materials Database"}, "values": {"mean_charges_e": {"Y": 1.26, "Sc": 0.87, "Cu": -2.67, "Te": -1.85}, "mean_basin_volumes_Å3": {"Y": 19.7, "Sc": 17.5, "Cu": 32.5, "Te": 38.5}}, "ground_state": {"method": "r²SCAN", "program": "our DFT code", "energy_above_hull_meV_per_atom": 12, "magnetic_order": "none"}, "run_times": {"this_property": ["Our DFT code, r²SCAN single point with Bader charges (9 atoms, 637 k-points): 51 s on 4 vCPUs (AMD EPYC)."]}}